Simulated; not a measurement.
{"formula": "Sc2TaRu3", "space_group": "Cmmm", "property": "Bader charges", "method": {"name": "r²SCAN, with Bader's analysis of the density", "program": "our DFT code", "known_error": "In our tests on over 100 crystals, our DFT code's and VASP's mean charges of an element differed by 0.01 e in the median, and by about 0.3 e at most, in perchlorates, where our DFT code's match a calculation with all the electrons."}, "notes": ["Sites are numbered by element in the order of the structure's list, and are given only where an element's atoms differ by 0.05 e or more.", "A Bader charge is not an oxidation state: in a salt it's usually smaller, and in an alloy it also counts how the atoms share the space.", "Our own script averages the atoms' charges, and gives any maximum of the density on a bond between two like atoms of a non-metal or metalloid to those atoms.", "Electrons between the atoms, as in an electride, count as an atom's unless the density has a maximum there.", "The values leave out spin–orbit coupling."], "caution": "The crystal's structure or ground state is in some doubt; see the notes after the results.", "structure": {"cell": {"a": 4.519, "b": 13.48, "c": 3.165}, "sites": [["Sc", "4i", 0, 0.3323, 0], ["Ta", "2a", 0, 0, 0], ["Ru", "2c", 0.5, 0, 0.5], ["Ru", "4j", 0, 0.1588, 0.5]], "relaxed_in": "r²SCAN", "starting_structure": "a calculated one from the Alexandria database"}, "values": {"mean_charges_e": {"Sc": 1.52, "Ta": 1.22, "Ru": -1.42}, "charges_of_unlike_sites_e": {"Ru1": -1.27, "Ru2": -1.49}, "mean_basin_volumes_Å3": {"Sc": 9.8, "Ta": 13.7, "Ru": 21.0}}, "ground_state": {"method": "r²SCAN", "program": "our DFT code", "energy_above_hull_meV_per_atom": 6, "magnetic_order": "none"}, "notes_on_the_results": {"notes": ["The remaining notes are on the crystal's structure and ground state.", "The crystal lies 6 meV per atom above another structure of this formula, one built by analogy with a form of Sc₂VRu₃, in space group Cmmm too but with its atoms arranged differently."]}, "run_times": {"this_property": ["Our DFT code, r²SCAN single point with Bader charges (6 atoms, 936 k-points): 33 s on 4 vCPUs (AMD EPYC)."]}}